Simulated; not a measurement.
{"property": "capture of carriers at a defect's level", "host": "α-quartz SiO₂", "formula": "SiO2", "space_group": "P3_221", "defect": "C on a site of O next to an interstitial Li", "symbol": "C_O–Li_i", "level": "(+2/+1)", "method": "Every value is calculated by DFT, and not measured, in our plane-wave PAW DFT code. Each is under its method's name: the screened hybrid HSE06; DD-r²SCAN, which is r²SCAN with a share of 1/ε∞ = 0.417 of unscreened exact exchange; the middle-range hybrid HISS; or plain r²SCAN, whose gap is too narrow. The cell has 144 sites, on r²SCAN's lattice, with one mean-value k-point and smooth cutoffs centred on 510 eV (HSE06 and HISS) and 540 eV (DD-r²SCAN and r²SCAN). Each charge's start came from a search of many sites, shapes and spins in r²SCAN and HSE06, on an earlier build. HSE06 relaxed those starts. To find two states that a downhill path joins, one charge's structure is then given the other charge and relaxed. Each method relaxed both states at those spins, and followed each along the line through the minima, with closed shells kept unpolarised. Lower electronic states were searched for at both minima's structures, and not at the other points. The points take a looser SCF tolerance than the default, which moved a test's energy by under 0.2 meV. Where the carrier leaves its orbital on the defect, the difference of the two curves is extended as a straight line. Levels have Kumagai and Oba's correction (Phys. Rev. B 89, 195205), and count from that method's own band edges. The ions beyond the cell are added, as a second vibration that a point charge displaces, to the relaxation energies, Huang–Rhys factors, light, barriers and cross-sections. Cross-sections follow Alkauskas, Yan and Van de Walle (Phys. Rev. B 90, 075202), on each method's anharmonic curves. All take HSE06's electron–phonon coupling with the bands within 26 meV of the edge, uncorrected for the cell's charge, and a point charge's Sommerfeld factor at HSE06's harmonic mean mass. That analysis is by our own code. There is no spin–orbit coupling, dispersion term, vibrational entropy or narrowing of the gap by vibrations.", "lab_check": {"result": "This kind missed most of the marks that were set before it was compared with measurements. Only its levels passed. The figures are HSE06's, mostly for Si, Ge and GaN, and no gate oxide or silicon nitride was checked.", "levels": "Passed in HSE06 and DD-r²SCAN, and missed in the other two. 55 of 57 were found, and missed by 0.13 eV on average (10% of the gap), and by up to 0.67. DD-r²SCAN's missed by 0.13, HISS's by 0.18 and r²SCAN's by 0.28. Differences within a host missed by 0.14 eV, which is 90% of their mean size, though those over 0.2 eV had the right sign in 93% of pairs. The only three in oxides (Ga₂O₃ and ZnO) were all about 0.4 eV too shallow (34 to 71% of their depth). HSE06's gaps of GaN and AlN are 8% too narrow, and the other hybrids' 5 to 16% too wide. Oxides' gaps may be further off.", "relaxation_energies": "Missed. 20 were too large by 0.17 eV on average (53% of the measured mean), as an offset and not a factor, and the other hybrids' were larger still. In GaN about 0.07 eV of that comes from how the measured ones are defined. Changes within a host were good to 28%, and those over 0.1 eV had the right sign in 96% of pairs. Ten phonon energies were 37% too low, largely as they leave out the ions beyond the cell.", "light": "Missed. All 16 energies were too low, by 0.45 eV on average (17%; DD-r²SCAN's missed by 12% and HISS's by 11%) and by up to 1.3 in ZnO, though changes over 0.2 eV within a host all had the right sign. Ten widths in GaN were within 11% on average, but their order was unreliable.", "cross_sections": "Missed badly. 30 of 44 got a value. The 16 that release under three times their relaxation energy were off by a median factor of 10, and by up to 10⁵. The other 14 were off by a median factor of about 6,000, and by up to 10¹⁰ or more, nearly all too low, as were all 7 at attractive centres.", "barriers": "Missed. The cross-sections' own had a value for only 11, which missed by 0.02 eV on average, or as much as their size. Of the 16 classical barriers on the curves, 8 were under 0.1 eV, and the rest were 0.12 to 2.3 eV. So a high barrier or a small cross-section here doesn't show that the real capture is slow."}, "known_error": "A random sample, of 69 levels of 25 defects, was repeated in HSE06 in a cell about twice as large, at one k-point. In gaps over 2 eV the levels moved by 0.3% of the gap on average, the relaxation energies by 1.5% of their mean and the barriers by 5% of theirs. In narrower gaps those were 1.3%, 7% and 27%, the last mostly in a few cases. Cross-sections typically moved under twofold, but at worst by over 10⁵ (in Ge). By the later, fuller set of those repeats, about one in nine distances between the minima, and one in seven Huang–Rhys factors, moved by 10% or more. Searching 26 crossings in all coordinates changed their barriers by about 20% of their mean, and lowered 5 by over 0.1 eV. In a small cell, VASP's HSE06 repeated 172 sums of the two relaxation energies to 0.3% of their mean in the wider gaps, and to 0.5% in the narrower. In one more it ended in another electronic state, and was 55% higher. A barrier that rests on an extended curve is rough. Searching 61 defects again, with three times the random moves, found a lower state at 7 of their 183 stable charges (4%).", "definitions": "Q is the mass-weighted distance along the straight line from the higher charge's minimum (x = 0) to the lower's (x = 1). A charge's relaxation energy is its energy at the other's structure above its own minimum. Its phonon energy is from the cell's curvature along Q about that minimum, and its Huang–Rhys factor counts the phonons in its relaxation. A barrier on the curves is the least classical energy at which the two states meet, with the carrier at its band's edge. Tunnelling or a crossing off the line can make a real activation energy far lower, and a repulsive centre's field adds to it. Marcus's is (released − λ)²/4λ, for the mean relaxation energy λ, where the two are within twofold. A capture is inverted if it releases more than the final charge's relaxation energy. Light's energies are vertical ones, between the level and that band's edge. They're given where they lie in the gap and both charges keep the carrier on the defect, and don't show that it glows. A width is at half height, for a Gaussian. It takes one vibration along the line for all those in the cell, and so is narrower than they would give wherever soft and stiff ones both take part. A cross-section is for direct capture by many phonons alone, into one final structure, and is the coefficient over √(3kT/m), with the density-of-states mass. It leaves out capture through excited or hydrogen-like states, other vibrations, Auger capture and light, so a real one can be far larger. The carrier is taken to be in its band, though many oxides trap holes by themselves. A host's atom between the sites, with an empty site beside it, has sometimes just swung aside by about 1 Å, with its bonds whole. A small v is a vacancy.", "notes_with_values_in_HSE06_unless_they_name_another_method": ["Some of these results are doubtful; see the notes after them."], "band_gap_eV": {"HSE06": 7.82, "DD-r²SCAN": 10.58, "HISS": 8.97, "r²SCAN": 6.61}, "level_above_valence_band_eV": {"HSE06": 0.8, "DD-r²SCAN": 2.26, "HISS": 1.36, "r²SCAN": 0.02}, "distance_between_the_minima_u½Å": {"HSE06": 5.84, "DD-r²SCAN": 5.73, "HISS": 5.77, "r²SCAN": 5.83}, "longest_move_of_an_atom_Å": {"HSE06": 1.76, "DD-r²SCAN": 1.74, "HISS": 1.75, "r²SCAN": 1.74}, "part_of_each_relaxation_energy_from_ions_beyond_the_cell_eV": 0.33, "states": [{"charge": 2, "net_spin_μB": 1, "structure_in_HSE06": "One Li lies between the sites, with 4 O at 1.93 to 2.09 Å and 1 Si at 2.58 Å. One C lies on a 2-fold site of O, with 2 Si at 1.87 to 1.88 Å. Those two atoms are 3.33 Å apart.", "relaxation_energy_eV": {"HSE06": 1.55, "DD-r²SCAN": 1.8, "HISS": 1.76, "r²SCAN": 1.14}, "phonon_energy_meV": {"HSE06": 27, "DD-r²SCAN": 28, "HISS": 27, "r²SCAN": 25}, "Huang_Rhys_factor": {"HSE06": 48.0, "DD-r²SCAN": 56.0, "HISS": 55.0, "r²SCAN": 35.0}}, {"charge": 1, "net_spin_μB": 2, "structure_in_HSE06": "One Li lies between the sites, with 3 O at 1.90 to 1.99 Å, 1 C at 2.29 Å and 1 Si at 2.58 Å. One C lies on a 2-fold site of O, with 2 Si at 1.81 Å and 1 Li at 2.29 Å. Those two atoms are 2.29 Å apart.", "relaxation_energy_eV": {"HSE06": 1.09, "DD-r²SCAN": 1.17, "HISS": 1.16, "r²SCAN": 0.96}, "phonon_energy_meV": {"HSE06": 30, "DD-r²SCAN": 31, "HISS": 31, "r²SCAN": 29}, "Huang_Rhys_factor": {"HSE06": 28.0, "DD-r²SCAN": 30.0, "HISS": 29.0, "r²SCAN": 24.0}}], "electron_capture": {"reaction": "C_O–Li_i(+2) + e⁻ → C_O–Li_i(+1)", "centre": "attractive", "energy_released_eV": {"HSE06": 7.02, "DD-r²SCAN": 8.32, "HISS": 7.62, "r²SCAN": 6.58}, "barrier_rests_on_an_extended_curve_in": "HSE06, DD-r²SCAN, HISS and r²SCAN", "barrier_on_the_curves_eV": {"HSE06": "over 0.7", "DD-r²SCAN": "over 0.7", "HISS": "over 0.7", "r²SCAN": "over 0.6"}, "Marcus's_barrier_eV": {"HSE06": "over 2.5", "DD-r²SCAN": "over 2.5", "HISS": "over 2.5", "r²SCAN": "over 2.5"}, "emitted_light_eV": {"HSE06": 5.93, "DD-r²SCAN": 7.16, "HISS": 6.46, "r²SCAN": 5.63}, "its_width_at_0_K_eV": {"HSE06": 0.53, "DD-r²SCAN": 0.54, "HISS": 0.54, "r²SCAN": 0.52}, "absorbed_light_that_frees_the_carrier_eV": {"DD-r²SCAN": 10.12}, "no_cross_section": "The curves give none."}, "hole_capture": {"reaction": "C_O–Li_i(+1) + h⁺ → C_O–Li_i(+2)", "centre": "repulsive", "energy_released_eV": {"HSE06": 0.8, "DD-r²SCAN": 2.26, "HISS": 1.36, "r²SCAN": 0.02}, "barrier_on_the_curves_eV": {"HISS": 0.06}, "Marcus's_barrier_eV": {"HSE06": 0.05, "DD-r²SCAN": 0.1, "HISS": 0.0, "r²SCAN": 0.25}, "emitted_light_eV": {"DD-r²SCAN": 0.46}, "absorbed_light_that_frees_the_carrier_eV": {"HSE06": 1.89, "DD-r²SCAN": 3.42, "HISS": 2.51, "r²SCAN": 0.98}, "doubts_on_the_cross_section": "A point charge overstates the repulsion of so heavy or weakly screened a carrier.", "direct_multiphonon_cross_section_at_300_K_cm²": {"HSE06": "under 1e-24", "DD-r²SCAN": "under 1e-24", "HISS": "under 1e-24", "r²SCAN": "under 1e-24"}, "in_HSE06": {"coupling_eV_per_u½Å": 0.0033, "coupling_taken_at": "C_O–Li_i(+2)", "Sommerfeld_factor_at_300_K": 4.2e-10}}, "agreement_between_methods": {"the_level_lies": {"in the gap's lower half": "HSE06, DD-r²SCAN, HISS and r²SCAN"}, "the_electron's_capture_is": {"inverted": "HSE06, DD-r²SCAN, HISS and r²SCAN"}, "the_hole's_capture_is": {"not inverted": "HSE06, HISS and r²SCAN", "inverted": "DD-r²SCAN"}, "range_of_λ_among_the_hybrids_as_percent_of_its_mean": 11}, "atoms_in_HSE06": {"orbital_that_takes_the_carrier": "By Löwdin's projections at x = 0.5 and one k-point, which can make like atoms differ, it has 78% on C1 (mostly p) and 5% on O5 (mostly p), and 0% on the half of the atoms that is furthest from the defect.", "bonds_and_near_distances_that_change_most_Å_from_+2_to_+1": ["O8–Li1 3.551 → 1.990", "O1–Li1 1.932 → 3.136", "Li1–C1 3.335 → 2.293", "O2–Li1 1.945 → 2.941", "Si4–Li1 3.281 → 2.583", "Si3–Li1 2.579 → 2.941"], "columns": "atom | place at x = 0, in Å from the defect's middle | move to x = 1, in Å | moments at x = 0 and 1, in μB | Bader charges likewise", "nearest_atoms": ["Li1 | -0.70 0.65 1.37 | -0.13 0.05 -1.75 | 0.01 0.06 | 0.91 0.90", "C1 | 0.70 -0.65 -1.37 | 0.07 -0.01 0.07 | 0.77 1.39 | -0.90 -1.55", "Si1 | 1.70 0.70 -0.57 | 0.11 -0.11 0.04 | 0.06 0.16 | 3.29 3.27", "Si2 | 0.62 -2.04 -2.63 | -0.04 0.11 0.06 | 0.06 0.14 | 3.29 3.28", "O1 | -0.48 2.35 2.27 | 0.07 -0.04 0.01 | 0.00 0.00 | -1.69 -1.68", "O2 | -0.46 -1.23 1.78 | 0.02 -0.03 -0.02 | 0.01 0.01 | -1.69 -1.68", "O3 | -2.29 -0.14 0.51 | -0.06 -0.02 -0.07 | 0.00 0.00 | -1.69 -1.69", "O4 | 0.68 1.69 0.18 | 0.06 0.00 -0.12 | 0.01 0.01 | -1.68 -1.70", "Si3 | -1.91 -1.61 1.12 | 0.01 0.04 0.03 | 0.01 0.01 | 3.34 3.35", "O5 | 2.48 -0.19 0.47 | 0.21 0.17 0.17 | 0.00 0.03 | -1.62 -1.67", "O6 | -0.40 -1.34 -3.64 | -0.02 -0.01 -0.06 | -0.01 0.02 | -1.63 -1.67", "O7 | 2.55 1.28 -1.77 | 0.16 -0.07 0.07 | 0.03 0.04 | -1.65 -1.67", "Si4 | -3.28 0.51 -0.65 | -0.11 -0.01 0.00 | 0.00 0.00 | 3.35 3.34", "O8 | -2.29 1.11 -1.77 | 0.01 0.06 0.11 | 0.00 0.01 | -1.67 -1.69"]}, "curves_in_HSE06": {"columns": "x | Q in u½Å | the cell's energy in eV above its own minimum, of C_O–Li_i(+2) | of C_O–Li_i(+1). Brackets mark a point that the curve leaves out, as one charge's electrons are changing their state there or before it, and a dash one that wasn't obtained.", "points": ["-0.68 | -3.99 | 0.723 | 2.875", "-0.51 | -2.99 | 0.484 | 2.293", "-0.34 | -2.00 | 0.274 | 1.736", "-0.17 | -1.00 | 0.084 | 1.195", "0.00 | 0.00 | 0.000 | 0.756", "0.10 | 0.58 | 0.033 | 0.580", "0.20 | 1.17 | 0.129 | 0.466", "0.30 | 1.75 | 0.277 | 0.402", "0.40 | 2.34 | 0.451 | 0.364", "0.50 | 2.92 | 0.625 | 0.328", "0.60 | 3.50 | 0.777 | 0.274", "0.70 | 4.09 | 0.898 | 0.198", "0.80 | 4.67 | 0.996 | 0.109", "0.90 | 5.26 | 1.092 | 0.032", "1.00 | 5.84 | 1.216 | 0.000", "1.17 | 6.84 | (1.567) | 0.135", "1.34 | 7.84 | (2.164) | 0.602", "1.51 | 8.82 | – | 1.342", "1.68 | 9.82 | – | 2.083"]}, "host_crystal": {"primitive_cell_Å": ["4.9192 0.0000 0.0000", "-2.4596 4.2602 0.0000", "0.0000 0.0000 5.4160"], "supercell_matrix": [[-2, 1, 0], [-2, -3, 0], [2, 1, 2]], "nearest_image_Å": 13, "means_over_directions_in_r²SCAN": {"optical_permittivity": 2.4, "static_permittivity": 4.5, "mean_longitudinal_optical_phonon_meV": 124}, "masses_of_one_band_and_valley_in_HSE06": {"electron": {"density_of_states": 0.49, "harmonic_mean": 0.49}, "hole": {"density_of_states": 4.2, "harmonic_mean": 3.0}}}, "notes_on_the_results": {"notes_with_values_in_HSE06_unless_they_name_another_method": ["This C_O–Li_i(+2) lies 0.19 eV above the lowest that was found at that charge, and so is metastable. The level between the two charges' lowest states is at 1.00 eV from the valence band's edge.", "In C_O–Li_i(+2) the parts have moved apart.", "In the search for starts this pair at +2 and +1 lay above its separated parts at every Fermi level, so there it isn't bound, and would last only while they can't move.", "In HSE06, DD-r²SCAN, HISS and r²SCAN an atom moves by over 0.6 Å, so one straight vibration describes the change only roughly.", "In r²SCAN the relaxation energy of C_O–Li_i(+2) is from a calculated point that the curves leave out, where the carrier has partly spread. The extended curve passes above it, at 1.31 eV, since the spreading lowers that point and the extension can overshoot.", "A level that involves a strongly relaxed state can depend on the cell. "]}, "run_times": ["HSE06 relaxation and search for lower electronic states in our DFT code, 4 runs (145 atoms): 23 to 29 s each on one H100.", "HSE06 in our DFT code: both charges' relaxations, the points of both curves, and the searches for lower electronic states (145 atoms): 202 s on one H100.", "HSE06 relaxation of the perfect supercell, and band edges in the primitive cell, in our DFT code (144 atoms): 15 s on one H200.", "HSE06 electron–phonon couplings with the band edges in our DFT code (145 atoms): 136 s on one H100.", "DD-r²SCAN in our DFT code: both charges' relaxations, the points of both curves, and the searches for lower electronic states (145 atoms): 369 s on one H100.", "DD-r²SCAN relaxation of the perfect supercell, and band edges in the primitive cell, in our DFT code (144 atoms): 14 s on one H200.", "HISS in our DFT code: both charges' relaxations, the points of both curves, and the searches for lower electronic states (145 atoms): 305 s on one H100.", "HISS relaxation of the perfect supercell, and band edges in the primitive cell, in our DFT code (144 atoms): 24 s on one H200.", "r²SCAN in our DFT code: both charges' relaxations, the points of both curves, and the searches for lower electronic states (145 atoms): 1,159 s on 32 vCPUs (AMD EPYC 9755).", "r²SCAN relaxation of the perfect supercell, and band edges in the primitive cell, in our DFT code (144 atoms): 10 s on 32 vCPUs (AMD EPYC)."]}